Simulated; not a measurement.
{"formula": "VMoRhIr", "space_group": "Pmmm", "property": "plasma frequency and Fermi velocity", "method": {"name": "r²SCAN", "program": "The DFT code and BoltzTraP2 26.3.1", "known_error": "In our tests on 28 metals, its plasma frequencies missed the measured ones by 13% in the median and were mostly too high, most of all in the magnets Fe and FeSn, at 1.7 and 2.6 times the measured."}, "notes": ["BoltzTraP2 interpolated the bands from 559 irreducible k-points. The sums over the Fermi surface are at 300 K, without spin–orbit coupling. The plasma frequency is Drude's, unscreened. All electrons are taken to have one mean free path λ, which isn't calculated. Correlations that make electrons heavier are left out."], "structure": {"cell": {"a": 3.796, "b": 3.85, "c": 3.854}, "sites": [["V", "1a", 0, 0, 0], ["Mo", "1g", 0, 0.5, 0.5], ["Rh", "1f", 0.5, 0.5, 0], ["Ir", "1d", 0.5, 0, 0.5]], "relaxed_in": "r²SCAN", "starting_structure": "a calculated one from the Alexandria database"}, "values": {"plasma_frequency_eV": 7.24, "rms_fermi_velocity_1e5_m_per_s": 6.01, "resistivity_times_mean_free_path_1e-16_ohm_m2": 6.05, "lowest_plasma_frequency_eV": 7.17, "highest_plasma_frequency_eV": 7.35, "resistivity_times_mean_free_path_along_best_axis_1e-16_ohm_m2": 5.63, "resistivity_times_mean_free_path_along_worst_axis_1e-16_ohm_m2": 6.53}, "ground_state": {"method": "r²SCAN", "program": "dft", "energy_above_hull_meV_per_atom": 43, "magnetic_order": "none"}, "notes_on_the_results": {"notes": ["The plasma frequency is 7.35 eV along c, 7.20 along a and 7.17 along b, with a root mean square of 7.24. On their own k-mesh, these sums have 0.78 states per eV and atom at the Fermi level.", "The resistivity times λ is 5.63 × 10⁻¹⁶ Ω m² along c, 6.05 along b and 6.53 along a, with a harmonic mean of 6.05."]}, "run_times": {"this_property": ["r²SCAN single point with band energies, 3 runs (4 atoms, 700 k-points): from 10 s (bands at 559 k-points) to 16 s (bands at 320 k-points) on 4 vCPUs (AMD EPYC), summing to 37 s.", "BoltzTraP2, band interpolation and Boltzmann transport, 2 runs (4 atoms, 6 bands): 14 s (225 irreducible k-points) and 16 s (559 irreducible k-points) on 4 vCPUs (Intel Xeon).", "Together these used 4.5 vCPU-minutes."]}}